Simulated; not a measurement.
{"formula": "La3CoWO6S3", "space_group": "P6_3/m", "property": "Bader charges", "method": {"name": "r²SCAN, with Bader's analysis of the density", "program": "our DFT code", "known_error": "In our tests on over 100 crystals, our DFT code's and VASP's mean charges of an element differed by 0.01 e in the median, and by about 0.3 e at most, in perchlorates, where our DFT code's match a calculation with all the electrons."}, "notes": ["A Bader charge is not an oxidation state: in a salt it's usually smaller, and in an alloy it also counts how the atoms share the space.", "Our own script averages the atoms' charges, and gives any maximum of the density on a bond between two like atoms of a non-metal or metalloid to those atoms.", "The values leave out spin–orbit coupling.", "The remaining notes are on the crystal's structure and ground state.", "The gap in r²SCAN is typically 20 to 30% too narrow, by our tests."], "structure": {"cell": {"a": 9.385, "c": 5.539}, "sites": [["La", "6h", 0.4055, 0.09, 0.25], ["Co", "2b", 0, 0, 0], ["W", "2c", "1/3", "2/3", 0.25], ["O", "12i", 0.1626, 0.5265, 0.0259], ["S", "6h", 0.0441, 0.8318, 0.25]], "relaxed_in": "r²SCAN", "starting_structure": "a calculated one from the Alexandria database"}, "values": {"mean_charges_e": {"La": 2.15, "Co": 0.84, "W": 3.05, "O": -1.25, "S": -0.95}, "mean_basin_volumes_Å3": {"La": 18.0, "Co": 8.8, "W": 9.3, "O": 12.5, "S": 21.5}}, "ground_state": {"method": "r²SCAN", "program": "our DFT code", "energy_above_hull_meV_per_atom": 0, "magnetic_order": "none"}, "run_times": {"this_property": ["Our DFT code, r²SCAN single point with Bader charges (28 atoms, 112 k-points): 16 s on 16 vCPUs (AMD EPYC)."]}}